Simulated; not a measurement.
{"formula": "Zr3Co2In2", "space_group": "Cmmm", "property": "altermagnetism and spin splitting", "method": {"name": "r²SCAN", "program": "dft", "known_error": "Its classing of a given order agreed with a second analysis for all 137 antiferromagnets in our tests, so it is as sure as the calculated order and structure."}, "notes": ["The remaining notes are on the crystal's structure and ground state.", "r²SCAN puts the magnetic metals Cr, Fe and Co too low in energy beside many of their compounds, so one that has been made can seem unstable, most of all where that element is among its competing phases.", "r²SCAN can give a metal moments that are too large, or that the real one lacks, and can choose the wrong order."], "structure": {"cell": {"a": 3.449, "b": 21.664, "c": 3.561}, "sites": [["Zr", "2a", 0, 0, 0], ["Zr", "4i", 0, 0.176, 0], ["Co", "4j", 0, 0.285, 0.5], ["In", "4j", 0, 0.4133, 0.5]], "relaxed_in": "r²SCAN", "starting_structure": "a calculated one from the Alexandria database"}, "values": {"is_altermagnet": false, "largest_spin_moment_within_a_sphere_μB": 1.21}, "ground_state": {"method": "r²SCAN", "program": "dft", "energy_above_hull_meV_per_atom": 59, "magnetic_order": "antiferromagnetic"}, "notes_on_the_results": {"notes": ["In the calculated order, spins are parallel out to 3.45 Å, and opposed in all of the Co–Co pairs at 3.56 Å and in all at 4.24 Å. The real crystal's pattern can be another.", "It isn't an altermagnet, since a translation takes one spin's atoms to the other's, which makes the two spins' bands the same at every k-point. None of the orders that were searched is one."]}}